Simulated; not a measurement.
{"formula": "AuGa5Te8", "space_group": "C2", "property": "surface energy and band edges", "of": {"face": "(1 0 0)", "termination": "half a plane of Te, with Ga at 0.14 Å beneath it as cut"}, "method": {"name": "r²SCAN+rVV10 on a slab, with HSE06 for the band edges that are marked so", "program": "dft", "known_error": "In our tests on ten faces, ionisation energies were on average 0.4 eV off in HSE06 and 0.8 in r²SCAN, and up to 1.1 and 1.7 too low (MgO), and seven faces' affinities 0.3 and 0.4 eV off on average, and up to 0.9 and 1.2; the surface energy is untested."}, "notes": ["The cut leaves half of one plane on each side, and a face that ends in a whole plane can have very different values.", "The cut breaks 4.0 Ga–Te (2.68 to 2.70 Å) and 2.0 Au–Te (2.70 Å) bonds per nm², for the two new faces together.", "The slab is bare and stoichiometric. A learned potential (PET-OMat) chose its cut and starting positions, from which r²SCAN+rVV10 relaxed it, with its middle held. A reconstruction may have been missed.", "The remaining notes are on the crystal's structure and ground state.", "The ground state's two gaps alone don't show whether spin–orbit coupling has inverted the bands.", "Without spin–orbit coupling, a narrow gap in r²SCAN+rVV10 of a compound of Sb, Te, Hg or Tl can be too wide as well as too narrow.", "With spin–orbit coupling a gap in r²SCAN+rVV10 is usually too narrow, unless the bands are inverted, so it needn't be nearer the real one than the gap without."], "caution": "Some of these results are doubtful; see the notes after them.", "structure": {"cell": {"a": 8.474, "b": 11.872, "c": 8.479, "beta": 90.29}, "sites": [["Au", "2a", 0, 0, 0], ["Ga", "2a", 0, 0.4861, 0], ["Ga", "2b", 0, 0.0105, 0.5], ["Ga", "2b", 0, 0.4974, 0.5], ["Ga", "4c", 0.2351, 0.2481, 0.2494], ["Te", "4c", 0.0079, 0.6304, 0.2475], ["Te", "4c", 0.0274, 0.1363, 0.7466], ["Te", "4c", 0.2448, 0.868, 0.4825], ["Te", "4c", 0.2492, 0.3596, 0.9846]], "relaxed_in": "r²SCAN+rVV10", "starting_structure": "a guess, made by putting other elements into another crystal's structure, and relaxing or resizing it with learned potentials", "slab": {"atoms": 70, "thickness_A": 21.2, "surface_cell": {"a": 8.48, "b": 11.87, "gamma": 90.0}}}, "values": {"surface_energy_J_per_m2": 0.42, "ionisation_energy_eV": 4.97, "electron_affinity_eV": 4.75, "ionisation_energy_hse06_eV": 5.19, "electron_affinity_hse06_eV": 4.6, "gap_at_face_eV": 0.22, "tensile_surface_stress_averaged_over_directions_N_per_m": 0.4, "outer_atoms_move_out_from_slab_middle_A": {"Te": -0.03}}, "ground_state": {"method": "r²SCAN+rVV10", "program": "dft", "energy_above_hull_meV_per_atom": 4, "magnetic_order": "none"}, "notes_on_the_results": {"notes": ["Relaxing moves Te atoms by up to 1.6 Å, so the values are of a face that has rearranged, and may no longer end as it was cut.", "The values leave out spin–orbit coupling, which takes the crystal's gap from 0.22 to 0.09 eV, and can move both band edges. If it inverts the bands, the real face may have states that cross the gap."]}, "run_times": {"this_property": ["The learned potential PET-OMat, first guess at the structure, which DFT may not use (14 atoms): 10 s on 4 vCPUs (AMD EPYC).", "The learned potential PET-OMat, screening and relaxations of candidate slabs, 4 runs (at most 128 atoms): from 69 s (1 face) to 5.7 min (16 faces) on 16 vCPUs, summing to 12 min.", "r²SCAN+rVV10 relaxation in a fixed cell, 8 runs (cell with vacuum): from 46 s (28 atoms, 8 k-points, 7 steps) to 8.1 min (84 atoms, 15 k-points, 7 steps) on 16 vCPUs (Intel Xeon), summing to 33 min.", "r²SCAN+rVV10 single point, 30 runs: from 11 s (14 atoms, 4×4×4 k-mesh) to 9.3 min (84 atoms, 32 k-points, cell with vacuum) on 16 vCPUs, summing to 81 min.", "r²SCAN+rVV10 single point with band energies, 2 runs (cell with vacuum): 6.8 min (70 atoms, 12 k-points, bands at 14 k-points) and 7.2 min (42 atoms, 40 k-points, bands at 17 k-points) on 16 vCPUs (Intel Xeon).", "r²SCAN+rVV10 single point with band energies, 2 runs (14 atoms, bands at 1 k-point): 20 s (45 k-points) and 59 s (48 k-points) on 4 vCPUs (Intel Xeon).", "HSE06 single point with band energies (14 atoms, 45 k-points, bands at 2 k-points): 26 s on 32 vCPUs (AMD EPYC).", "HSE06 single point with band energies (14 atoms, 45 k-points, bands at 5 k-points): 64 s on 32 vCPUs (AMD EPYC).", "HSE06 single point, 3 runs (cell with vacuum): from 4.2 min (42 atoms, 4 k-points) to 17 min (56 atoms, 6 k-points) on 16 vCPUs (Intel Xeon), summing to 26 min.", "Together these used 45 vCPU-hours.", "These runs were for 7 cuts of its faces together."]}}